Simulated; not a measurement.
{"formula": "SrBiO2Cl", "space_group": "Cmcm", "property": "Seebeck coefficient against doping and temperature", "of": {"carriers": "holes"}, "method": {"name": "Boltzmann equation at a constant relaxation time, on HSE06's bands with spin–orbit coupling, as our own script fitted them to its levels and r²SCAN's", "program": "The DFT code and BoltzTraP2 26.3.1", "known_error": "In our only tests with gaps over 1 eV in r²SCAN, on three oxides and TiCoSb, whose gaps reach 2.2 eV, it fell short of all 14 measured coefficients, typically by a third."}, "notes": ["BoltzTraP2 interpolated the bands from 263 k-points that symmetry leaves distinct, and misses further points near the edges by about 1 meV.", "Each mass is that of one parabolic band with as many holes and the same conductivity or Seebeck coefficient.", "While one sign of carrier conducts, the coefficient depends on how the relaxation time changes with energy, and not on its length. The second set of values has scattering in proportion to the density of states, which in doped crystals missed measurements by more, nearly always falling short, and sometimes had the wrong sign.", "The highest power factor is sought among the dopings of 10¹⁷ to 10²¹ per cm³ that give the coefficient the carriers' own sign, and leave the Fermi level within 0.5 eV of the gap.", "Doping only moves the Fermi level in the static crystal's bands, which is crude at 10²¹ per cm³. Phonon drag and polarons are left out, and whether the crystal can be so doped or so heated isn't calculated.", "The remaining notes are on the crystal's structure and ground state.", "With spin–orbit coupling a gap in r²SCAN is usually too narrow, so it needn't be nearer the real one than the gap without."], "caution": "Some of these results are doubtful; see the notes after them.", "values": {"net_doping_per_cm3": [1e+18, 1e+19, 1e+20, 1e+21], "seebeck_coefficient_microvolt_per_K": {"300 K": [686, 488, 289, 92], "600 K": [737, 539, 340, 140], "900 K": [765, 567, 368, 167]}, "seebeck_coefficient_with_scattering_by_density_of_states_microvolt_per_K": {"300 K": [691, 492, 294, 95], "600 K": [738, 540, 341, 138], "900 K": [762, 564, 365, 162]}, "seebeck_coefficient_by_axis_microvolt_per_K": {"a": {"300 K": [680, 481, 282, 84], "600 K": [727, 528, 329, 128], "900 K": [750, 552, 353, 150]}, "b": {"300 K": [769, 572, 378, 188], "600 K": [873, 674, 475, 264], "900 K": [899, 700, 500, 288]}, "c": {"300 K": [713, 515, 316, 115], "600 K": [769, 570, 372, 170], "900 K": [799, 601, 402, 201]}}, "conductivity_over_relaxation_time_1e18_per_ohm_m_s": {"300 K": [0.011, 0.11, 1.1, 11], "600 K": [0.011, 0.11, 1.1, 11], "900 K": [0.011, 0.1, 1.0, 10]}, "conductivity_over_relaxation_time_by_axis_1e18_per_ohm_m_s": {"a": {"300 K": [0.027, 0.27, 2.7, 25], "600 K": [0.025, 0.25, 2.5, 23], "900 K": [0.023, 0.23, 2.2, 21]}, "b": {"300 K": [6.5e-05, 0.00065, 0.0067, 0.12], "600 K": [0.00016, 0.0016, 0.017, 0.25], "900 K": [0.00029, 0.0029, 0.03, 0.39]}, "c": {"300 K": [0.0063, 0.063, 0.64, 7.8], "600 K": [0.0077, 0.078, 0.78, 8.7], "900 K": [0.0086, 0.086, 0.87, 9.3]}}, "fermi_level_below_the_valence_band_top_eV": {"300 K": [-0.16, -0.1, -0.03, 0.06], "600 K": [-0.35, -0.23, -0.1, 0.05], "900 K": [-0.55, -0.37, -0.19, 0.02]}, "conductivity_mass_in_electron_masses": {"300 K": [2.5, 2.5, 2.5, 2.5], "600 K": [2.6, 2.6, 2.6, 2.6], "900 K": [2.7, 2.7, 2.7, 2.8]}, "seebeck_mass_in_electron_masses": {"300 K": [4.4, 4.4, 4.3, 3.3], "600 K": [3.3, 3.3, 3.2, 2.8], "900 K": [2.7, 2.7, 2.7, 2.4]}, "highest_power_factor_over_relaxation_time_1e10_W_per_m_K2_s": {"300 K": 13, "600 K": 22, "900 K": 29}, "doping_at_that_power_factor_per_cm3": {"300 K": 4e+20, "600 K": 7e+20, "900 K": 9e+20}, "seebeck_coefficient_at_that_power_factor_microvolt_per_K": {"300 K": 172, "600 K": 177, "900 K": 181}, "gap_of_these_bands_eV": 4.22}, "structure": {"cell": {"a": 5.734, "b": 12.461, "c": 5.612}, "sites": [["Sr", "4c", 0, 0.1096, 0.25], ["Bi", "4c", 0, 0.4182, 0.25], ["O", "8e", 0.267, 0, 0], ["Cl", "4c", 0, 0.7556, 0.25]], "relaxed_in": "r²SCAN", "starting_structure": "a calculated one from the Materials Project"}, "ground_state": {"method": "r²SCAN", "program": "dft", "energy_above_hull_meV_per_atom": 0, "magnetic_order": "none"}, "notes_on_the_results": {"notes": ["The bands are r²SCAN's, corrected by a fit to HSE06's own levels at 40 k-points. Near the edges the fit misses a point that is left out of it by about 2 meV, on average.", "The bands have a gap of 4.22 eV, against a gap of 3.58 eV in r²SCAN with spin–orbit coupling.", "Within 0.3 eV of their top, the valence bands have maxima at the zone-boundary point k = (0.5, 0.5, 0) (one valley). Here k is in the reciprocal axes of the conventional cell. Valleys with a barrier of under 15 meV between them count as one.", "The values without an axis are for grains of all orientations side by side. It can conduct under 5% as well along b as it does at best, so the coefficient there is of little use.", "The remaining notes are on the crystal's structure and ground state.", "Without spin–orbit coupling, a wide gap in r²SCAN of an oxide of Bi is typically within about 10% of the measured edge of absorption."]}, "run_times": {"this_property": ["r²SCAN+SOC single point with band energies, 5 runs (10 atoms, 48 k-points): from 8 s (bands at 8 k-points) to 23 s (bands at 81 k-points) on 16 vCPUs (AMD EPYC), summing to 87 s.", "Gaussian-process model of a hybrid's correction to the bands, 3 runs: 1 to 2 s each on 4 vCPUs, summing to 4 s.", "HSE06+SOC single point with band energies, 2 runs (10 atoms, 3×3×3 k-mesh, light settings): 58 s (bands at 14 k-points) and 64 s (bands at 18 k-points) on 16 vCPUs (AMD EPYC).", "BoltzTraP2, band interpolation and Boltzmann transport (10 atoms, 7 bands, 263 irreducible k-points): 6 s on 4 vCPUs (AMD EPYC).", "BoltzTraP2, band interpolation and search for valleys (10 atoms, 7 bands, 263 irreducible k-points): 3 s on 4 vCPUs (AMD EPYC).", "Together these used 57 vCPU-minutes."]}}